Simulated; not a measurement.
{"formula": "BaSnF6", "space_group": "Fm-3m", "property": "lattice thermal conductivity", "of": {"temperature_K": 300}, "method": {"name": "the phonons' Boltzmann equation by relaxation times, with three-phonon and isotope scattering, and wave-like tunnelling between branches, on forces from r²SCAN", "program": "The DFT code and phono3py 4.13, with our own scripts for the force constants", "known_error": "In our tests near 300 K, some in PBEsol, crystals that were too anharmonic for this method or had imaginary modes came out at 0.3 to 4 times the measured value."}, "notes": ["The crystal is taken as perfectly ordered, and any mixing of its elements on one kind of site, as in a solid solution, would usually lower the conductivity, and greatly if their masses differ widely.", "The values leave out spin–orbit coupling.", "The remaining notes are on the crystal's structure and ground state.", "The gap of a halide in r²SCAN is typically 25 to 35% too narrow, by our tests."], "caution": "Some of these results are doubtful; see the notes after them.", "values": {"conductivity_W_per_m_K": null}, "structure": {"cell": {"a": 9.119}, "sites": [["Ba", "4a", 0, 0, 0], ["Sn", "4b", 0.5, 0.5, 0.5], ["F", "24e", 0.2837, 0, 0]], "relaxed_in": "r²SCAN", "starting_structure": "a calculated one from the Alexandria database"}, "ground_state": {"method": "r²SCAN", "program": "dft", "energy_above_hull_meV_per_atom": 60, "magnetic_order": "none"}, "notes_on_the_results": {"notes": ["The conductivity isn't settled, since the fitted force constants give imaginary phonons, among them one of 9i cm⁻¹ at Γ, with 100% of its kinetic energy on F, which may be the fit's error or a real instability.", "With the imaginary modes simply left out, phono3py gives 0.94 W/(m K) at 300 K, as a mean over directions. That is by relaxation times and tunnelling, and without four-phonon scattering. It may be far off, and counts as no value. In our test in DFT, five real crystals with modes of up to 110i cm⁻¹ came out at 0.3 to 1.9 times their measured conductivities.", "Its harmonic spectrum, by frozen waves, leaves it unsettled whether any mode is imaginary. The lowest came out at 9i cm⁻¹ at Γ.", "The remaining notes are on the crystal's structure and ground state.", "The crystal lies 60 meV per atom above another structure of this formula, one from the Materials Project in space group R-3."]}, "run_times": {"this_property": ["Drawing of randomly displaced supercells: 1 s on 4 vCPUs (AMD EPYC).", "r²SCAN single point, 54 runs: from 13 s (24 atoms, 4 k-points) to 32 s (32 atoms, 2×2×2 k-mesh) on 4 vCPUs (Intel Xeon), summing to 21 min.", "r²SCAN single point, 12 runs (40 atoms): from 7 s (2×2×2 k-mesh) to 20 s (12 k-points) on 16 vCPUs, summing to 2.6 min.", "r²SCAN DFPT permittivity and Born charges with their ground state (8 atoms, 4×4×4 k-mesh, further k-points of its own for the field's response): 19 s on 4 vCPUs (Intel Xeon).", "phono3py, harmonic phonons, after a fit of force constants to given forces (8 atoms, 1,331 q-points): 8 s on 16 vCPUs (AMD EPYC).", "phono3py, phonon Boltzmann transport by relaxation times with three-phonon scattering, after a fit of force constants to given forces (8 atoms, 1,331 q-points): 28 s on 16 vCPUs (AMD EPYC).", "Together these used 2.3 vCPU-hours."]}}